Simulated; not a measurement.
{"material": "amorphous Ta₀.₈Mg₀.₂O₂.₂ on Si", "family": "amorphous insulators on silicon, germanium and other cubic channels", "design": {"channel": "Si", "host": "Ta", "guest": "Mg", "share": 0.2, "nitrogen": 0}, "what": "one periodic stack of amorphous Ta₀.₈Mg₀.₂O₂.₂ and Si(001), with two interfaces", "formula": "Mg7Ta28O93Si88", "method": "A stack is periodic, with two abrupt interfaces on Si(001), and has no native oxide, interlayer, hydrogen or fixed charge. The insulator has just enough extra anions to take the electrons of the faces' cut bonds. The insulator was melted and quenched between the faces by the learned potential PET-MAD, with every mass set to 25 u, under restraints that keep the channel whole, its back bonds free of anions, the anions apart and the film unpolarised. Then r²SCAN relaxed it for up to about eight steps at one k-point, with the channel's inner planes held, and lined up the two sides by the potentials at their atoms. The insulator's edges are medians over 6 cells of the glass alone, which PET-MAD quenched and r²SCAN relaxed. They are from PBE0 with 1/ε∞ of exact exchange, in one snapshot of PET-MAD's zero-point and 300 K vibrations. The channel's edges are HSE06's at r²SCAN's lattice, with the valence edge raised as spin–orbit coupling raises r²SCAN's. The code is our DFT code, but for the channel's lattice and spin–orbit shift and the glass's ε∞, which are VASP's.", "check_against_measurements": {"summary": "This method failed its check, against internal photoemission from one group on 12 channels and photoemission from seven groups on silicon. Between channels, a change in the insulator's conduction edge over the channel's valence edge was 0.68 eV off (root mean square), where 0.5 was allowed and predicting no change gives 0.70. A change of insulator was 0.69 eV off for electrons, against 0.64, and 0.87 for holes, against 0.92. Without silica, both were about twice as far off as predicting no change. Against internal photoemission, the conduction edges of insulators other than silica lay 0.5 eV too low on silicon, on average, and 0.5 eV too high on germanium. Barriers for holes were 0.7 eV too high on average, and Al₂O₃'s and HfO₂'s on silicon 0.9 to 2.3 eV too high. Nine of the alloy channels weren't compared, SiGe among them. The channel's gap, which the barrier for electrons subtracts, is unchecked, as are the density, the permittivity and the bonds.", "properties": {}}, "caveats": ["The potential feels no long-range field, and it sets where the ions near the interface end up, and so the interface's dipole. Melting eight pairs again in r²SCAN moved their mean barriers by up to 0.7 eV, and the standard errors leave that out.", "A stack has a gap if r²SCAN gives it over 0.3 eV at its one k-point. The others are averaged in, and the mean is unsound if they are the majority.", "By our own rule, a cell is partly crystallised if its cations' strongest Bragg peak is over half a perfect crystal's. Glassy ones have 0.15 to 0.4 of it, and some lie between.", "The hybrid's gaps of these glasses can miss those of real films by about 2 eV either way. Silica's is 9.9 eV against a measured 8.9 (Afanas'ev and Stesmans, 2000)."], "against_photoemission": "This very pair wasn't compared. In the check's Ta₂O₅ on Si, the barrier for holes is 0.53 eV above one group's measured value. This design may miss by another amount.", "this_stack": {"electron_barrier_ev": 1.375, "hole_barrier_ev": 3.42, "r2scan_gap_at_one_k_point_ev": 1.183}, "mean_of_all_stacks": {"electron_barrier_ev": 0.893, "hole_barrier_ev": 3.902, "percent_with_a_gap": 90.0}, "partly_crystallised": false, "strongest_bragg_peak_of_the_cations": 0.206, "mean_atom_of_the_channel_faces": {"bonds_to_insulator_anions": 2.0, "bonds_to_insulator_cations": 0.0, "bonds_along_the_face": 0.0, "share_with_under_four_bonds": 0.0}, "largest_force_left_ev_angstrom": 0.138, "quench_ps": 13.8, "structure_from_learned_potential": {"lattice_angstrom": [[10.88, 0.0, 0.0], [0.0, 10.88, 0.0], [0.0, 0.0, 33.596]], "sites_fractional": [["Si", 0.035, 0.007, 0.4094], ["Si", 0.2233, 0.2286, 0.4047], ["Si", 0.9688, 0.5022, 0.4097], ["Si", 0.2939, 0.771, 0.3991], ["Si", 0.4777, 0.9947, 0.4018], ["Si", 0.7762, 0.2809, 0.4074], ["Si", 0.5246, 0.5266, 0.4037], ["Si", 0.7327, 0.7278, 0.4046], ["Si", 0.1178, 0.3846, 0.3696], ["Si", 0.3686, 0.1317, 0.3622], ["Si", 0.1316, 0.8717, 0.3646], ["Si", 0.3884, 0.6254, 0.36], ["Si", 0.6315, 0.3783, 0.3652], ["Si", 0.8839, 0.1254, 0.3704], ["Si", 0.6298, 0.882, 0.3668], ["Si", 0.8688, 0.6245, 0.3621], ["Si", 0.0015, 0.2527, 0.3263], ["Si", 0.2494, 0.9999, 0.3228], ["Si", 0.0007, 0.7503, 0.3245], ["Si", 0.2486, 0.499, 0.3254], ["Si", 0.5023, 0.2543, 0.3247], ["Si", 0.7564, 0.0054, 0.3265], ["Si", 0.5095, 0.758, 0.3227], ["Si", 0.7489, 0.4991, 0.3222], ["Si", 0.125, 0.125, 0.2834], ["Si", 0.375, 0.375, 0.2834], ["Si", 0.125, 0.625, 0.2834], ["Si", 0.375, 0.875, 0.2834], ["Si", 0.625, 0.125, 0.2834], ["Si", 0.875, 0.375, 0.2834], ["Si", 0.625, 0.625, 0.2834], ["Si", 0.875, 0.875, 0.2834], ["Si", 0.0, 0.0, 0.2429], ["Si", 0.25, 0.25, 0.2429], ["Si", 0.0, 0.5, 0.2429], ["Si", 0.25, 0.75, 0.2429], ["Si", 0.5, 0.0, 0.2429], ["Si", 0.75, 0.25, 0.2429], ["Si", 0.5, 0.5, 0.2429], ["Si", 0.75, 0.75, 0.2429], ["Si", 0.125, 0.375, 0.2024], ["Si", 0.375, 0.125, 0.2024], ["Si", 0.125, 0.875, 0.2024], ["Si", 0.375, 0.625, 0.2024], ["Si", 0.625, 0.375, 0.2024], ["Si", 0.875, 0.125, 0.2024], ["Si", 0.625, 0.875, 0.2024], ["Si", 0.875, 0.625, 0.2024], ["Si", 0.0, 0.25, 0.1619], ["Si", 0.25, 0.0, 0.1619], ["Si", 0.0, 0.75, 0.1619], ["Si", 0.25, 0.5, 0.1619], ["Si", 0.5, 0.25, 0.1619], ["Si", 0.75, 0.0, 0.1619], ["Si", 0.5, 0.75, 0.1619], ["Si", 0.75, 0.5, 0.1619], ["Si", 0.125, 0.125, 0.1214], ["Si", 0.375, 0.375, 0.1214], ["Si", 0.125, 0.625, 0.1214], ["Si", 0.375, 0.875, 0.1214], ["Si", 0.625, 0.125, 0.1214], ["Si", 0.875, 0.375, 0.1214], ["Si", 0.625, 0.625, 0.1214], ["Si", 0.875, 0.875, 0.1214], ["Si", 0.0055, 0.9941, 0.0801], ["Si", 0.2519, 0.2482, 0.0787], ["Si", 0.0033, 0.5, 0.08], ["Si", 0.2532, 0.746, 0.0804], ["Si", 0.4942, 0.0037, 0.0818], ["Si", 0.7543, 0.245, 0.0836], ["Si", 0.5008, 0.4986, 0.08], ["Si", 0.7535, 0.7464, 0.0796], ["Si", 0.1305, 0.3768, 0.0384], ["Si", 0.374, 0.1211, 0.0364], ["Si", 0.1305, 0.8682, 0.0384], ["Si", 0.3745, 0.6196, 0.0382], ["Si", 0.6284, 0.3639, 0.0438], ["Si", 0.8791, 0.1235, 0.043], ["Si", 0.6196, 0.8762, 0.0442], ["Si", 0.8832, 0.6247, 0.0371], ["Si", 0.9855, 0.2629, 0.002], ["Si", 0.2707, 0.9704, 0.9957], ["Si", 0.0336, 0.7264, 0.9947], ["Si", 0.2377, 0.5124, 0.994], ["Si", 0.5301, 0.224, 0.0002], ["Si", 0.7297, 0.0179, 0.0069], ["Si", 0.4814, 0.7721, 0.0027], ["Si", 0.7784, 0.4608, 0.0061], ["Ta", 0.149, 0.3302, 0.7459], ["O", 0.9427, 0.8429, 0.7824], ["O", 0.0109, 0.9193, 0.4488], ["Ta", 0.6478, 0.6169, 0.9299], ["O", 0.6802, 0.1681, 0.6606], ["O", 0.9887, 0.1952, 0.5334], ["O", 0.9222, 0.3069, 0.6693], ["O", 0.6976, 0.2216, 0.4428], ["O", 0.2429, 0.4444, 0.6644], ["O", 0.1955, 0.6785, 0.6712], ["O", 0.9838, 0.2743, 0.766], ["O", 0.6444, 0.7027, 0.6609], ["Ta", 0.8688, 0.8915, 0.9235], ["Ta", 0.2916, 0.7518, 0.7903], ["Ta", 0.0407, 0.6983, 0.6478], ["Ta", 0.2933, 0.5641, 0.7012], ["O", 0.2009, 0.2208, 0.7924], ["O", 0.8296, 0.2788, 0.5931], ["O", 0.338, 0.5837, 0.8143], ["Mg", 0.9082, 0.641, 0.8889], ["Ta", 0.6439, 0.5817, 0.7076], ["O", 0.4828, 0.2831, 0.9588], ["O", 0.9828, 0.068, 0.821], ["O", 0.4096, 0.8225, 0.7533], ["O", 0.9958, 0.7962, 0.9537], ["O", 0.792, 0.7156, 0.9266], ["O", 0.6249, 0.6303, 0.4189], ["O", 0.0094, 0.5218, 0.6351], ["O", 0.2474, 0.3203, 0.5222], ["O", 0.7012, 0.5019, 0.967], ["O", 0.9033, 0.7748, 0.5203], ["O", 0.4561, 0.5872, 0.6916], ["O", 0.4957, 0.0674, 0.5285], ["Ta", 0.1611, 0.5354, 0.8491], ["O", 0.1378, 0.6967, 0.8277], ["O", 0.1384, 0.7551, 0.5036], ["O", 0.9577, 0.0345, 0.9154], ["O", 0.5969, 0.3044, 0.8906], ["O", 0.8187, 0.7631, 0.4424], ["Ta", 0.6038, 0.1382, 0.4853], ["O", 0.1311, 0.1189, 0.421], ["O", 0.1581, 0.2434, 0.6994], ["O", 0.2148, 0.9977, 0.9509], ["O", 0.3772, 0.8666, 0.9839], ["O", 0.0438, 0.1995, 0.9627], ["O", 0.6953, 0.0095, 0.5715], ["O", 0.4221, 0.8139, 0.5165], ["Ta", 0.5842, 0.9222, 0.5382], ["O", 0.3793, 0.8863, 0.4128], ["Ta", 0.3687, 0.3818, 0.4834], ["Ta", 0.3622, 0.1865, 0.8137], ["O", 0.0529, 0.545, 0.8893], ["Ta", 0.099, 0.3091, 0.5512], ["O", 0.2831, 0.7002, 0.4422], ["O", 0.5042, 0.5202, 0.9107], ["O", 0.7284, 0.5171, 0.6025], ["O", 0.7632, 0.5186, 0.8867], ["O", 0.1152, 0.2931, 0.6075], ["Ta", 0.0808, 0.3641, 0.659], ["O", 0.9391, 0.0108, 0.58], ["O", 0.3367, 0.5449, 0.5093], ["O", 0.6268, 0.9623, 0.8201], ["O", 0.5813, 0.5412, 0.7555], ["Ta", 0.6846, 0.3954, 0.8575], ["O", 0.4468, 0.9577, 0.893], ["O", 0.561, 0.4868, 0.8329], ["Ta", 0.7055, 0.1083, 0.7101], ["O", 0.0046, 0.5971, 0.4467], ["O", 0.7441, 0.172, 0.5161], ["Ta", 0.3017, 0.7096, 0.4972], ["O", 0.4533, 0.4748, 0.4427], ["Mg", 0.4523, 0.4612, 0.7831], ["Ta", 0.7058, 0.684, 0.6102], ["O", 0.3836, 0.2382, 0.8658], ["O", 0.7968, 0.9415, 0.9721], ["O", 0.6789, 0.84, 0.7541], ["O", 0.2573, 0.2311, 0.9258], ["O", 0.3014, 0.451, 0.9557], ["O", 0.8805, 0.3635, 0.989], ["O", 0.7181, 0.4409, 0.689], ["Ta", 0.9715, 0.7607, 0.472], ["O", 0.5026, 0.2885, 0.4963], ["O", 0.321, 0.7125, 0.8921], ["O", 0.4646, 0.2846, 0.7869], ["O", 0.8683, 0.7346, 0.6119], ["O", 0.449, 0.7802, 0.8279], ["O", 0.5107, 0.0655, 0.4422], ["Ta", 0.4327, 0.6199, 0.865], ["O", 0.6333, 0.1195, 0.9889], ["O", 0.8742, 0.3891, 0.4228], ["O", 0.0162, 0.4521, 0.5477], ["O", 0.0705, 0.2288, 0.8733], ["Mg", 0.8915, 0.4587, 0.5885], ["O", 0.9652, 0.7839, 0.6917], ["Ta", 0.8338, 0.1304, 0.5638], ["O", 0.8251, 0.9799, 0.7124], ["Mg", 0.9644, 0.8406, 0.5717], ["O", 0.5551, 0.0476, 0.7322], ["O", 0.2848, 0.2922, 0.4441], ["O", 0.2342, 0.6645, 0.7475], ["Mg", 0.8689, 0.364, 0.7232], ["O", 0.6151, 0.7677, 0.571], ["O", 0.4115, 0.0296, 0.8007], ["Ta", 0.9888, 0.2465, 0.8224], ["Ta", 0.0468, 0.9069, 0.8305], ["O", 0.9466, 0.8181, 0.8699], ["O", 0.7155, 0.9275, 0.896], ["O", 0.5883, 0.7115, 0.8806], ["Ta", 0.1161, 0.1244, 0.9166], ["O", 0.6648, 0.9522, 0.492], ["O", 0.8292, 0.3041, 0.8351], ["O", 0.7546, 0.2355, 0.74], ["O", 0.7936, 0.6543, 0.7277], ["Mg", 0.2863, 0.8883, 0.9059], ["Ta", 0.5729, 0.8874, 0.8671], ["Ta", 0.5371, 0.9253, 0.7713], ["O", 0.1346, 0.6191, 0.9832], ["Mg", 0.7519, 0.3219, 0.6444], ["O", 0.1532, 0.9789, 0.8742], ["Ta", 0.8531, 0.8198, 0.7356], ["Ta", 0.3866, 0.3424, 0.9157], ["O", 0.0858, 0.4154, 0.8173], ["O", 0.5573, 0.7183, 0.9646], ["O", 0.2948, 0.4333, 0.7453], ["O", 0.3083, 0.4684, 0.8756], ["O", 0.0504, 0.4483, 0.7179], ["O", 0.0965, 0.784, 0.606], ["O", 0.1908, 0.8946, 0.7977]]}, "structure_after_r2scan": {"lattice_angstrom": [[10.88, 0.0, 0.0], [0.0, 10.88, 0.0], [0.0, 0.0, 33.596]], "sites_fractional": [["Si", 0.0339, 0.0068, 0.408], ["Si", 0.2206, 0.2282, 0.4037], ["Si", 0.9658, 0.5004, 0.4088], ["Si", 0.2931, 0.772, 0.3985], ["Si", 0.477, 0.9948, 0.4006], ["Si", 0.7747, 0.2794, 0.4075], ["Si", 0.5226, 0.5258, 0.4034], ["Si", 0.7295, 0.7264, 0.4035], ["Si", 0.116, 0.3847, 0.3694], ["Si", 0.3677, 0.1326, 0.3619], ["Si", 0.1303, 0.8708, 0.3642], ["Si", 0.3864, 0.6245, 0.36], ["Si", 0.6298, 0.3768, 0.3658], ["Si", 0.8817, 0.1244, 0.3706], ["Si", 0.6291, 0.882, 0.3666], ["Si", 0.8667, 0.6237, 0.3617], ["Si", 0.0001, 0.2517, 0.3262], ["Si", 0.2494, 0.9994, 0.3225], ["Si", 0.9996, 0.7494, 0.3241], ["Si", 0.2477, 0.4982, 0.3251], ["Si", 0.5021, 0.2541, 0.3243], ["Si", 0.7557, 0.0048, 0.3261], ["Si", 0.5085, 0.757, 0.3227], ["Si", 0.747, 0.4973, 0.3221], ["Si", 0.125, 0.125, 0.2834], ["Si", 0.375, 0.375, 0.2834], ["Si", 0.125, 0.625, 0.2834], ["Si", 0.375, 0.875, 0.2834], ["Si", 0.625, 0.125, 0.2834], ["Si", 0.875, 0.375, 0.2834], ["Si", 0.625, 0.625, 0.2834], ["Si", 0.875, 0.875, 0.2834], ["Si", 0.0, 0.0, 0.2429], ["Si", 0.25, 0.25, 0.2429], ["Si", 0.0, 0.5, 0.2429], ["Si", 0.25, 0.75, 0.2429], ["Si", 0.5, 0.0, 0.2429], ["Si", 0.75, 0.25, 0.2429], ["Si", 0.5, 0.5, 0.2429], ["Si", 0.75, 0.75, 0.2429], ["Si", 0.125, 0.375, 0.2024], ["Si", 0.375, 0.125, 0.2024], ["Si", 0.125, 0.875, 0.2024], ["Si", 0.375, 0.625, 0.2024], ["Si", 0.625, 0.375, 0.2024], ["Si", 0.875, 0.125, 0.2024], ["Si", 0.625, 0.875, 0.2024], ["Si", 0.875, 0.625, 0.2024], ["Si", 0.0, 0.25, 0.1619], ["Si", 0.25, 0.0, 0.1619], ["Si", 0.0, 0.75, 0.1619], ["Si", 0.25, 0.5, 0.1619], ["Si", 0.5, 0.25, 0.1619], ["Si", 0.75, 0.0, 0.1619], ["Si", 0.5, 0.75, 0.1619], ["Si", 0.75, 0.5, 0.1619], ["Si", 0.125, 0.125, 0.1214], ["Si", 0.375, 0.375, 0.1214], ["Si", 0.125, 0.625, 0.1214], ["Si", 0.375, 0.875, 0.1214], ["Si", 0.625, 0.125, 0.1214], ["Si", 0.875, 0.375, 0.1214], ["Si", 0.625, 0.625, 0.1214], ["Si", 0.875, 0.875, 0.1214], ["Si", 0.0025, 0.9965, 0.0804], ["Si", 0.2504, 0.2491, 0.0789], ["Si", 0.0002, 0.5014, 0.0802], ["Si", 0.2505, 0.7486, 0.0806], ["Si", 0.4925, 0.0047, 0.0814], ["Si", 0.751, 0.2474, 0.0832], ["Si", 0.499, 0.4999, 0.0801], ["Si", 0.7506, 0.7483, 0.0797], ["Si", 0.1248, 0.3751, 0.0389], ["Si", 0.3704, 0.1226, 0.0356], ["Si", 0.1252, 0.8703, 0.0385], ["Si", 0.3708, 0.6213, 0.0387], ["Si", 0.6232, 0.3655, 0.0428], ["Si", 0.8738, 0.123, 0.0428], ["Si", 0.6157, 0.876, 0.0434], ["Si", 0.8776, 0.6258, 0.0371], ["Si", 0.9793, 0.262, 0.0022], ["Si", 0.2662, 0.9699, 0.9958], ["Si", 0.0256, 0.7292, 0.9956], ["Si", 0.2269, 0.5176, 0.9969], ["Si", 0.5247, 0.2264, 0.9989], ["Si", 0.722, 0.0211, 0.0066], ["Si", 0.4759, 0.7722, 0.0022], ["Si", 0.7756, 0.461, 0.006], ["Ta", 0.1468, 0.3351, 0.7465], ["O", 0.9338, 0.8442, 0.7816], ["O", 0.009, 0.9187, 0.4475], ["Ta", 0.639, 0.6107, 0.9294], ["O", 0.6768, 0.1826, 0.6633], ["O", 0.9785, 0.1957, 0.5359], ["O", 0.9132, 0.3277, 0.67], ["O", 0.698, 0.22, 0.4438], ["O", 0.2358, 0.454, 0.6642], ["O", 0.1882, 0.6864, 0.6714], ["O", 0.9847, 0.2704, 0.7646], ["O", 0.6498, 0.7133, 0.6638], ["Ta", 0.8564, 0.8881, 0.9235], ["Ta", 0.2834, 0.7558, 0.7911], ["Ta", 0.0355, 0.7054, 0.6467], ["Ta", 0.2884, 0.5725, 0.7014], ["O", 0.2033, 0.223, 0.7925], ["O", 0.8172, 0.2818, 0.5951], ["O", 0.3222, 0.5825, 0.8148], ["Mg", 0.8925, 0.6414, 0.8864], ["Ta", 0.6391, 0.5995, 0.7122], ["O", 0.4756, 0.2846, 0.9569], ["O", 0.9771, 0.0659, 0.8201], ["O", 0.3948, 0.8341, 0.7531], ["O", 0.985, 0.7987, 0.9545], ["O", 0.7816, 0.7141, 0.926], ["O", 0.6224, 0.6298, 0.4188], ["O", 0.0075, 0.5297, 0.6349], ["O", 0.2365, 0.3221, 0.5212], ["O", 0.6991, 0.4998, 0.9661], ["O", 0.8999, 0.7738, 0.519], ["O", 0.4501, 0.6008, 0.692], ["O", 0.4876, 0.0677, 0.5278], ["Ta", 0.1501, 0.5389, 0.8483], ["O", 0.1273, 0.7042, 0.8276], ["O", 0.1353, 0.7548, 0.5029], ["O", 0.946, 0.0317, 0.9137], ["O", 0.63, 0.2892, 0.8878], ["O", 0.815, 0.7631, 0.4416], ["Ta", 0.5983, 0.1387, 0.4851], ["O", 0.1299, 0.1179, 0.4204], ["O", 0.1527, 0.252, 0.6987], ["O", 0.2064, 0.9966, 0.9507], ["O", 0.3719, 0.8664, 0.9824], ["O", 0.032, 0.1959, 0.9621], ["O", 0.6812, 0.0138, 0.5734], ["O", 0.4179, 0.8146, 0.5179], ["Ta", 0.5739, 0.9227, 0.5389], ["O", 0.3788, 0.8871, 0.4121], ["Ta", 0.3628, 0.3816, 0.4829], ["Ta", 0.3619, 0.189, 0.8159], ["O", 0.0369, 0.5456, 0.8869], ["Ta", 0.0905, 0.3106, 0.5514], ["O", 0.2833, 0.7028, 0.442], ["O", 0.4947, 0.5134, 0.9107], ["O", 0.7215, 0.5169, 0.607], ["O", 0.7504, 0.5231, 0.8836], ["O", 0.1075, 0.2976, 0.6083], ["Ta", 0.0769, 0.3696, 0.659], ["O", 0.9242, 0.0106, 0.5817], ["O", 0.3317, 0.5449, 0.5083], ["O", 0.6292, 0.9384, 0.8164], ["O", 0.5658, 0.5603, 0.7586], ["Ta", 0.6835, 0.3941, 0.8535], ["O", 0.437, 0.9555, 0.89], ["O", 0.5418, 0.4813, 0.8346], ["Ta", 0.7036, 0.1225, 0.7125], ["O", 0.0024, 0.5959, 0.4458], ["O", 0.7357, 0.1725, 0.5178], ["Ta", 0.2984, 0.7107, 0.4971], ["O", 0.4506, 0.4732, 0.4424], ["Mg", 0.4423, 0.4632, 0.7836], ["Ta", 0.7008, 0.686, 0.6123], ["O", 0.3853, 0.248, 0.8676], ["O", 0.7854, 0.9443, 0.9709], ["O", 0.6605, 0.8306, 0.7452], ["O", 0.2433, 0.2294, 0.927], ["O", 0.2875, 0.4547, 0.9577], ["O", 0.8778, 0.365, 0.9885], ["O", 0.7025, 0.455, 0.693], ["Ta", 0.9682, 0.7602, 0.4707], ["O", 0.4966, 0.2875, 0.4963], ["O", 0.3111, 0.7084, 0.8924], ["O", 0.4605, 0.2857, 0.7875], ["O", 0.8637, 0.7338, 0.6106], ["O", 0.4368, 0.7728, 0.827], ["O", 0.5106, 0.0648, 0.4415], ["Ta", 0.4219, 0.6134, 0.8652], ["O", 0.6275, 0.1221, 0.9873], ["O", 0.8716, 0.3883, 0.423], ["O", 0.0065, 0.4529, 0.5484], ["O", 0.068, 0.2237, 0.8724], ["Mg", 0.8833, 0.4607, 0.5893], ["O", 0.9524, 0.7895, 0.6899], ["Ta", 0.8213, 0.1331, 0.566], ["O", 0.8182, 0.99, 0.7159], ["Mg", 0.9566, 0.8425, 0.5701], ["O", 0.5533, 0.0585, 0.7336], ["O", 0.2812, 0.2916, 0.4434], ["O", 0.2277, 0.6681, 0.7477], ["Mg", 0.866, 0.3791, 0.7247], ["O", 0.611, 0.7682, 0.5731], ["O", 0.4174, 0.0335, 0.8028], ["Ta", 0.9886, 0.2435, 0.8211], ["Ta", 0.0394, 0.9035, 0.8307], ["O", 0.9353, 0.8169, 0.8691], ["O", 0.7042, 0.923, 0.8946], ["O", 0.575, 0.7092, 0.8806], ["Ta", 0.1026, 0.1174, 0.9169], ["O", 0.6597, 0.9517, 0.4938], ["O", 0.834, 0.3107, 0.8313], ["O", 0.7521, 0.25, 0.7426], ["O", 0.7985, 0.6506, 0.7328], ["Mg", 0.2803, 0.8844, 0.9068], ["Ta", 0.5638, 0.8821, 0.8653], ["Ta", 0.5312, 0.9262, 0.7687], ["O", 0.1266, 0.6229, 0.9831], ["Mg", 0.7383, 0.3414, 0.6459], ["O", 0.1441, 0.9734, 0.8744], ["Ta", 0.8462, 0.8229, 0.7347], ["Ta", 0.3626, 0.3461, 0.9187], ["O", 0.0839, 0.4174, 0.8149], ["O", 0.5491, 0.7128, 0.9641], ["O", 0.2948, 0.4368, 0.7439], ["O", 0.2905, 0.4691, 0.8769], ["O", 0.0496, 0.4558, 0.7202], ["O", 0.0908, 0.7912, 0.605], ["O", 0.1838, 0.8993, 0.7975]]}, "definitions": "The barrier for holes is the channel's valence edge less the insulator's, and that for electrons is the insulator's conduction edge less the channel's. By our own rule, the glass's valence edge passes over one filled level for every 20 anions, which in oxides usually puts it 0.2 to 0.7 eV under the highest, and with nitrogen can put it further. Its conduction edge passes over up to as many empty levels that are spread over fewer than ten atoms.", "run_times": ["r²SCAN and HSE06 on the channel's crystal in our DFT code (8 atoms): 26 s on 16 vCPUs (Intel Xeon).", "melt, quench and vibrations of the glass with PET-MAD, 6 runs (96 atoms): 1,979 to 2,067 s each on 4 vCPUs (AMD EPYC).", "r²SCAN relaxation of the glass in our DFT code, 6 runs (96 atoms): 147 to 316 s each on 16 vCPUs (AMD EPYC).", "levels of the glass in our DFT code, once with HSE06 and twice with dielectric-dependent PBE0, 6 runs (96 atoms): 260 to 437 s each on 16 vCPUs (AMD EPYC, Intel Xeon).", "melt and quench of the insulator on the channel with PET-MAD, 10 runs (216 atoms): 671 to 1,313 s each on 16 vCPUs (AMD EPYC).", "r²SCAN relaxation of the stack in our DFT code, 10 runs (216 atoms): 101 to 351 s each on 16 vCPUs (AMD EPYC, Intel Xeon)."]}